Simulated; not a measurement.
{"formula": "C3H9N3O3", "space_group": "P-1", "property": "electric field gradients and quadrupole couplings", "method": {"name": "r²SCAN+rVV10", "program": "dft", "known_error": "In our tests on 74 crystals, 83 quadrupole couplings of various elements lay typically 10% from the measured ones, and within 25% four times in five, though small ones can be far off."}, "notes": ["The gradients are for atoms at rest. Vzz is the tensor's principal value of largest size. A coupling is the size of eQVzz/h, for the isotope's tabulated quadrupole moment Q (Stone, IAEA, INDC(NDS)-0833, 2021). A site's number counts its element's sites in the structure's order.", "Our tests had no ²H, and no ¹⁴N in a molecule. Where water or a CH₃, NH₃ or NH₄ group turns, a measured coupling is an average, and can be far smaller.", "The remaining notes are on the crystal's structure and ground state.", "In a crystal of molecules, the gap in r²SCAN+rVV10 was typically 35 to 45% narrower than by G₀W₀ in our tests."], "caution": "Some of these results are doubtful; see the notes after them.", "values": {"sites": {"C1": {"Vzz_1e21_V_per_m2": 4.26, "asymmetry": 0.52}, "C2": {"Vzz_1e21_V_per_m2": 1.32, "asymmetry": 0.86}, "C3": {"Vzz_1e21_V_per_m2": 1.23, "asymmetry": 0.06}, "H1": {"Vzz_1e21_V_per_m2": 3.05, "asymmetry": 0.18, "isotope": "2H", "quadrupole_coupling_size_MHz": 0.211, "highest_NQR_line_MHz": 0.167}, "H2": {"Vzz_1e21_V_per_m2": 2.81, "asymmetry": 0.03, "isotope": "2H", "quadrupole_coupling_size_MHz": 0.194, "highest_NQR_line_MHz": 0.147}, "H3": {"Vzz_1e21_V_per_m2": 2.77, "asymmetry": 0.03, "isotope": "2H", "quadrupole_coupling_size_MHz": 0.191, "highest_NQR_line_MHz": 0.145}, "H4": {"Vzz_1e21_V_per_m2": 3.21, "asymmetry": 0.15, "isotope": "2H", "quadrupole_coupling_size_MHz": 0.222, "highest_NQR_line_MHz": 0.175}, "H5": {"Vzz_1e21_V_per_m2": 3.17, "asymmetry": 0.16, "isotope": "2H", "quadrupole_coupling_size_MHz": 0.219, "highest_NQR_line_MHz": 0.173}, "H6": {"Vzz_1e21_V_per_m2": 3.07, "asymmetry": 0.18, "isotope": "2H", "quadrupole_coupling_size_MHz": 0.212, "highest_NQR_line_MHz": 0.169}, "H7": {"Vzz_1e21_V_per_m2": 2.8, "asymmetry": 0.03, "isotope": "2H", "quadrupole_coupling_size_MHz": 0.193, "highest_NQR_line_MHz": 0.147}, "H8": {"Vzz_1e21_V_per_m2": 2.77, "asymmetry": 0.04, "isotope": "2H", "quadrupole_coupling_size_MHz": 0.192, "highest_NQR_line_MHz": 0.146}, "H9": {"Vzz_1e21_V_per_m2": 2.82, "asymmetry": 0.02, "isotope": "2H", "quadrupole_coupling_size_MHz": 0.195, "highest_NQR_line_MHz": 0.147}, "O1": {"Vzz_1e21_V_per_m2": 21.8, "asymmetry": 0.71, "isotope": "17O", "quadrupole_coupling_size_MHz": 13.5, "highest_NQR_line_MHz": 3.74}, "O2": {"Vzz_1e21_V_per_m2": 21.7, "asymmetry": 0.72, "isotope": "17O", "quadrupole_coupling_size_MHz": 13.4, "highest_NQR_line_MHz": 3.72}, "O3": {"Vzz_1e21_V_per_m2": 20.9, "asymmetry": 0.96, "isotope": "17O", "quadrupole_coupling_size_MHz": 12.9, "highest_NQR_line_MHz": 3.44}, "N1": {"Vzz_1e21_V_per_m2": -5.81, "asymmetry": 0.44, "Vzz_axis": "at 89° to the line to its nearest atom, an H", "isotope": "14N", "quadrupole_coupling_size_MHz": 2.87, "highest_NQR_line_MHz": 2.47}, "N2": {"Vzz_1e21_V_per_m2": -5.77, "asymmetry": 0.44, "Vzz_axis": "at 89° to the line to its nearest atom, an H", "isotope": "14N", "quadrupole_coupling_size_MHz": 2.85, "highest_NQR_line_MHz": 2.45}, "N3": {"Vzz_1e21_V_per_m2": 0.46, "asymmetry": 0.18, "Vzz_axis": "at 89° to its shortest bond (to O)", "isotope": "14N", "quadrupole_coupling_size_MHz": 0.228, "highest_NQR_line_MHz": 0.181}}}, "structure": {"cell": {"a": 6.54, "b": 6.637, "c": 7.943, "alpha": 72.24, "beta": 86.01, "gamma": 82.38}, "sites": [["C", "2i", 0.0382, 0.1616, 0.1956], ["C", "2i", 0.1861, 0.3034, 0.2187], ["C", "2i", 0.2, 0.283, 0.415], ["H", "2i", 0.0062, 0.8627, 0.1901], ["H", "2i", 0.0496, 0.3269, 0.4706], ["H", "2i", 0.1335, 0.4674, 0.1449], ["H", "2i", 0.2065, 0.6146, 0.8194], ["H", "2i", 0.2611, 0.919, 0.2011], ["H", "2i", 0.2649, 0.8649, 0.8251], ["H", "2i", 0.2569, 0.1206, 0.4907], ["H", "2i", 0.3372, 0.2609, 0.1642], ["H", "2i", 0.3067, 0.3894, 0.4294], ["O", "2i", 0.192, 0.3189, 0.8172], ["O", "2i", 0.4428, 0.0728, 0.8026], ["O", "2i", 0.4905, 0.6284, 0.1688], ["N", "2i", 0.1063, 0.9654, 0.1972], ["N", "2i", 0.1595, 0.7675, 0.818], ["N", "2i", 0.3825, 0.255, 0.8172]], "relaxed_in": "r²SCAN+rVV10", "starting_structure": "a measured one from the Crystallography Open Database"}, "ground_state": {"method": "r²SCAN+rVV10", "program": "dft", "energy_above_hull_meV_per_atom": 317, "magnetic_order": "none"}, "notes_on_the_results": {"notes": ["By Löwdin's projections, N1's p orbital along the axis of Vzz holds 1.60 electrons, and the two across it 1.30 each on average; N2's p orbital along the axis of Vzz holds 1.60 electrons, and the two across it 1.30 each on average; N3's p orbital along the axis of Vzz holds 0.98 electrons, and the two across it 1.07 each on average. These counts move charge from anions to cations, so they compare only between sites with like neighbours, and to about 0.03 electron. In our tests such counts followed large changes of a gradient, but not always those of about 10%.", "Where the asymmetry is near 1, Vzz's sign and axis say little.", "The remaining notes are on the crystal's structure and ground state.", "Another structure of this formula, a measured one (COD 2001741) in space group P2_1/c, made of separate C₂H₆O₂N₂ molecules, lies 61 meV per atom below the crystal."]}, "run_times": {"this_property": ["r²SCAN+rVV10 single point with electric field gradients (36 atoms, 120 k-points): 20 s on 16 vCPUs (Intel Xeon).", "r²SCAN+rVV10 single point (36 atoms, 120 k-points): 46 s on 16 vCPUs (Intel Xeon).", "Together these used 18 vCPU-minutes."]}}